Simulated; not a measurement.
{"formula": "Lu5GaS9", "space_group": "P-1", "property": "point defect", "of": {"defect": "Ga vacancy"}, "method": {"name": "r²SCAN supercell at one k-point, searched from several starting structures in PBEsol, corrected for its size, and set against HSE06's band edges", "program": "VASP 6.6.1, with our DFT code for the band edges and the permittivity, and pydefect 0.10.1 for the correction"}, "notes": ["Charges from +3 to −3 were calculated, in a supercell of 60 atoms whose images lie 11.4 Å apart. There, at one mean-value k-point, away from Γ, VASP relaxed 55 defect structures with PBEsol, and then, with r²SCAN, the best at each charge that the defect held. A relaxation stops, often at its first step in the second functional, once it is predicted to gain under 4 meV more in the first or 8 meV in the second, and that gain is counted. One that runs out of steps may have up to 50 meV left. The size correction (after Kumagai and Oba) uses a static permittivity of 12.2 to 13.5 by axis.", "The remaining notes are on the crystal's structure and ground state.", "The gap in r²SCAN is typically 20 to 30% too narrow, by our tests."], "caution": "Some of these results are doubtful; see the notes after them.", "structure": {"cell": {"a": 7.745, "b": 10.045, "c": 10.147, "alpha": 106.29, "beta": 100.27, "gamma": 101.86}, "sites": [["Lu", "2i", 0.0358, 0.1891, 0.4565], ["Lu", "2i", 0.1375, 0.8537, 0.2227], ["Lu", "2i", 0.2486, 0.4896, 0.0101], ["Lu", "2i", 0.3097, 0.8218, 0.8782], ["Lu", "2i", 0.361, 0.1575, 0.7668], ["Ga", "2i", 0.3772, 0.5978, 0.4747], ["S", "2i", 0.0484, 0.6678, 0.9572], ["S", "2i", 0.0869, 0.9819, 0.8147], ["S", "2i", 0.1396, 0.3217, 0.7359], ["S", "2i", 0.1884, 0.6634, 0.6097], ["S", "2i", 0.2324, 0.0038, 0.4942], ["S", "2i", 0.3258, 0.3508, 0.3996], ["S", "2i", 0.3493, 0.6766, 0.2794], ["S", "2i", 0.418, 0.9923, 0.1545], ["S", "2i", 0.4801, 0.3338, 0.0393]], "relaxed_in": "r²SCAN", "starting_structure": "a measured one from the Crystallography Open Database"}, "values": {"host_band_gap_eV": 2.76, "stable_charges": [3, 2, 1, -1, -3], "further_charges_may_be_stable": true, "transition_levels": [{"charges": "+3/+2", "above_valence_band_eV": 0.09, "below_conduction_band_eV": 2.67}, {"charges": "+2/+1", "above_valence_band_eV": 0.51, "below_conduction_band_eV": 2.25}, {"charges": "+1/-1", "above_valence_band_eV": 1.26, "below_conduction_band_eV": 1.5}, {"charges": "-1/-3", "above_valence_band_eV": 1.77, "below_conduction_band_eV": 0.99}], "formation_energy_with_fermi_level_at_valence_band_top_eV": {"+3": 0.74, "+2": 0.83, "+1": 1.34, "0": 2.69, "-1": 3.87, "-2": 5.8, "-3": 7.41}, "formation_energy_with_fermi_level_in_mid_gap_eV": 2.49, "growth_for_these_energies": {"favours_the_defect": "most", "chemical_potentials_from_elements_at_0_K_eV": {"Ga": -2.04}, "in_equilibrium_with": ["elemental S", "solid Lu₂S₃ (structure by analogy)"]}, "opposite_growth": {"chemical_potentials_from_elements_at_0_K_eV": {"Ga": -0.58}, "in_equilibrium_with": ["solid Lu₂S₃ (structure by analogy)", "solid GaS from the Materials Project"], "adds_to_formation_energy_eV": 1.46}, "unpaired_electrons": {"+3": 0, "+2": 1, "+1": 0, "-1": 0, "-3": 0}, "capture_of_a_carrier": {"charge_before": 1, "captures": "electron", "zero_phonon_line_eV": 1.4, "relaxation_energy_eV": 1.37, "mean_phonon_energy_meV": null, "huang_rhys_factor": null, "classical_barrier_to_nonradiative_capture_eV": null, "emission_peak_if_radiative_eV": null, "emission_width_at_300_K_eV": null}}, "ground_state": {"method": "r²SCAN", "program": "our DFT code", "energy_above_hull_meV_per_atom": 0, "magnetic_order": "none"}, "notes_on_the_results": {"notes": ["Aligned by the mean electrostatic potential, HSE06's valence-band top lies 0.39 eV below r²SCAN's, and its conduction-band bottom 0.20 eV above r²SCAN's, whose gap is 2.17 eV with the supercell's settings. Unless it is said below, a deep level stays put while those edges move, so its depth changes by that edge's shift.", "The level (+1/−1) takes more than one electron at once, but there the charge 0 lies 0.09 eV higher, so near that a negative U isn't shown. The level (−1/−3) takes more than one electron at once (negative U), and there the charge −2 lies 0.16 eV higher.", "At a charge of −3, its 4 nearest S (at first 2.25 to 2.32 Å away) move about 0.2 Å outwards. At a charge of −1, one S atom nearby moves 3.2 Å, into the empty site, and then has 1 S at 2.07 Å. At a charge of +1, one S atom nearby moves 2.1 Å, into the empty site, and then has 2 S at 2.04 to 2.12 Å. At a charge of +2, with one unpaired electron and 65% of the atoms' spin on two S, one S atom nearby moves 2.2 Å, into the empty site, and then has 2 S at 2.01 to 2.12 Å. At a charge of +3, one S atom nearby moves 2.3 Å, into the empty site, and then has 2 S at 1.98 to 2.14 Å, while one other S atom moves 1.9 Å, and 4 atoms have between them formed 3 S–S bonds of 1.98 to 2.14 Å.", "At a charge of +1 the defect can capture an electron from the conduction-band bottom, which frees 1.40 eV. The atoms then rearrange, by 10.9 amu^½ Å in mass-weighted distance, and give 1.37 eV to phonons, so the emission peaks at 0.04 eV. Of that relaxation, 0.16 eV is the correction for the cell's size, mostly for the ions' polarisation beyond it. The motion and its forces are only those within the cell. An atom moves by 1.5 Å or more, so that distance is too long if a like site lies nearer. By the forces that set off that motion, the phonons' mean energy is 16 meV, and so the Huang–Rhys factor is 84. That makes the band 0.35 eV wide at half its height in the cold, and 0.64 eV at 300 K. The two states' parabolas cross 0.00 eV up, which is the classical barrier to capture without light. Any error in HSE06's gap passes into these energies. This capture is at the level (+1/0), 1.35 eV above the valence-band top and 1.40 eV below the conduction-band bottom. That isn't among the levels above, since the state at a charge of 0 misses being stable by 0.09 eV where it comes nearest. In that state, with one unpaired electron and 64% of the atoms' spin on two S, one S atom nearby moves 3.2 Å, into the empty site, and then has 1 S at 2.00 Å. One pair of parabolas doesn't describe so long a move, so the phonons' energy, the Huang–Rhys factor and the barrier can't be trusted. By these energies so much of what the capture frees goes to phonons that it would hardly give light, so its peak and width are only for information. In our tests in GaN, this method's emission peaks were 0.15 to 0.9 eV too low.", "At a charge of −1 or above, the vacancy's holes can bond the anions around it in many ways. So further starting structures brought those anions together, or moved one towards the empty site. The most promising new structures, if any, were also relaxed in r²SCAN, and count where it finds them clearly lower. A still lower one isn't ruled out. That near the valence-band top, and at so high a charge, (+3/+2) may not lie in the gap at all, given the error of the correction for the cell's size.", "With the Fermi level less than 0.29 eV below the conduction-band bottom its energy is below zero, so it would form until it had pushed the Fermi level back.", "The size correction reaches 1.7 eV, so the energy at a charge of −3 is less sure. The level (+3/+2) lies inside r²SCAN's own valence band, and would leave the gap if it moved with that edge to HSE06's. Only the nearest neighbours are listed, so longer bonds may be left out. HSE06 often makes so wide a gap too narrow, by a few tenths of an eV or, in the widest, by over 2 eV, so levels may lie further from one edge or both than is given, and one just inside the true gap may be missed. The edges' error also passes into the formation energies of charged states, and of those with a shallow or localised carrier."], "on_the_method": {"known_error": "This sort of defect wasn't checked systematically, but donors' levels deeper than 0.1 eV were 0.4 eV from measured ones on average, and anion vacancies' 0.6 eV; formation energies were 0.5 eV off for Schottky and Frenkel pairs, nearly all in halides, and a like calculation of neutral oxygen vacancies was 0.8 eV off."}}, "run_times": {"this_property": ["Our DFT code, r²SCAN single point (30 atoms, 12 k-points): 46 s on 4 vCPUs (Intel Xeon).", "Our DFT code, HSE06 single point (30 atoms, 12 k-points): 3.4 min on 32 vCPUs (Intel Xeon).", "Our DFT code, r²SCAN single point with band energies (30 atoms, 36 k-points, bands at 4 k-points): 12 s on 16 vCPUs (AMD EPYC).", "Our DFT code, r²SCAN DFPT Γ-point phonons, permittivity and Born charges with their ground state (30 atoms, 36 k-points, further k-points of its own for the field's response): 5.4 min on 16 vCPUs (AMD EPYC).", "pydefect, finite-size charge corrections, 58 runs: 1 to 3 s each on 4 vCPUs, summing to 2.4 min.", "Its runs, timed or not, include those on the perfect crystal, and any on an element, but not those behind its hull of competing phases."]}}